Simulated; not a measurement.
{"formula": "MgAl2O4", "space_group": "R3m", "property": "spin–orbit splittings at the band edges", "method": {"name": "r²SCAN with spin–orbit coupling", "program": "dft", "known_error": "In our tests on 11 semiconductors with no atom heavier than tellurium, r²SCAN's split-off energies were typically 5% under the measured ones (in Carrier and Wei, arXiv:cond-mat/0403409), while its gaps are usually too narrow, and its spin splittings have had only one test against measurement (Sakano et al., arXiv:1205.3005)."}, "notes": ["The bands, and so the gap, were made self-consistent with spin–orbit coupling, with no atom moved.", "The remaining notes are on the crystal's structure and ground state.", "The gap in r²SCAN is typically 20 to 30% too narrow, by our tests."], "values": {"r²SCAN_gap_without_the_coupling_eV": 5.49, "r²SCAN_gap_with_the_coupling_eV": 5.48, "valence_top_at": "Γ", "conduction_bottom_at": "Γ", "valence_spin_splitting_meV": 0, "valence_spin_splitting_coefficient_α_eV_Å": "under 0.05", "conduction_spin_splitting_meV": 0, "conduction_spin_splitting_coefficient_α_eV_Å": "under 0.05"}, "structure": {"cell": {"a": 5.689, "c": 14.059}, "sites": [["Mg", "3a", 0, 0, 0], ["Mg", "3a", 0, 0, 0.3768], ["Al", "3a", 0, 0, 0.6187], ["Al", "9b", 0.1711, 0.8289, 0.8309], ["O", "3a", 0, 0, 0.2385], ["O", "3a", 0, 0, 0.7529], ["O", "9b", 0.1531, 0.8469, 0.0927], ["O", "9b", 0.1731, 0.8269, 0.5744]], "relaxed_in": "r²SCAN", "starting_structure": "a calculated one from the Materials Project"}, "ground_state": {"method": "r²SCAN", "program": "dft", "energy_above_hull_meV_per_atom": 48, "magnetic_order": "none"}, "notes_on_the_results": {"notes": ["Without the coupling, the valence edge at Γ has three levels within 127 meV. With it, the second pair of levels there lies 15 meV lower than the first, and the third 137 meV lower. The closest fit to one threefold level has a split-off energy of 25 meV. That doesn't count as a value, since unrelated levels can fit so small an energy by chance.", "Without the coupling, the conduction edge isn't a threefold level that lies clear of the other bands, so it gets no split-off energy.", "Spins at the valence edge: the band's two branches lie within 1 meV of each other. Near Γ they have no splitting that is linear in k, or one with a coefficient under 0.05 eV Å.", "Spins at the conduction edge: the band's two branches lie within 1 meV of each other. Near Γ they have no splitting that is linear in k, or one with a coefficient under 0.05 eV Å.", "The remaining notes are on the crystal's structure and ground state.", "The crystal lies 48 meV per atom above another structure of this formula, a measured one (COD 9005807) in space group Fd-3m."]}, "run_times": {"this_property": ["r²SCAN+SOC single point with band energies (14 atoms, 4×4×4 k-mesh, with a search for the band edges over many further k-points): 13 s on 16 vCPUs (AMD EPYC)."]}}